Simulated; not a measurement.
{"material": "amorphous Ti₀.₈Y₀.₂O₁.₉ on monolayer WSe₂", "family": "amorphous insulators on monolayer channels", "design": {"channel": "WSe2", "host": "Ti", "guest": "Y", "share": 0.2, "nitrogen": 0}, "what": "one periodic stack of amorphous Ti₀.₈Y₀.₂O₁.₉ and monolayer WSe₂, with two interfaces", "formula": "Ti32W12Y8H8O80Se24", "method": "A stack is periodic, with one perfect trigonal prismatic sheet of 12 formula units between the two faces of a film of the insulator. The film was melted and quenched alone by the learned potential PET-MAD, with every mass set to 25 u, and four hydrogens on each face, which extra anions balance (two H₂O in an oxide). Restraints kept it within 21 Å, the anions apart, and each hydrogen on an anion near its face. That potential, with D3's dispersion, laid the sheet on the film and set the stack's height. Then r²SCAN+rVV10 relaxed its atoms for up to about eight steps at Γ, and r²SCAN at one other k-point lined up the sheet and the film's middle by the potentials at their atoms. The insulator's edges are medians over 6 cells of the glass alone, which PET-MAD quenched and r²SCAN relaxed. They are from PBE0 with 1/ε∞ of exact exchange, in one snapshot of PET-MAD's zero-point and 300 K vibrations. The sheet is cut from the 2H crystal, as r²SCAN+rVV10 relaxes that. Its edges are the free sheet's in HSE06, each moved as spin–orbit coupling moves r²SCAN's. The code is our DFT code, but for the crystal, the spin–orbit shifts and the glass's ε∞, which are VASP's.", "check_against_measurements": {"summary": "This method failed its check, against 20 barriers for holes by photoemission on MoS₂ and WS₂ of one or more layers. A change of insulator was 1.31 eV off (root mean square), where 0.5 was allowed and predicting no change gives 1.28. The values were 1.0 eV off, and the worst, one each of TiO₂ and ZnO, 2.5 eV. Three changes of channel on silica were 0.95 eV off, against 0.57. Six conduction edges by internal photoemission were from 0.4 eV too low to 1.4 eV too high. These figures are from before hydrogen was tethered to the anions in the melt. The channel's gap, which the barrier for electrons subtracts, is unchecked, as are the density, the permittivity and the bonds.", "properties": {}}, "caveats": ["The barriers rest on the dipoles of the film's faces, which the potential and the assumed amount of hydrogen set, and the standard errors leave that out. The potential feels no long-range field, and nothing keeps a film unpolarised. So a stack's barriers are for the film's middle, between faces whose own can differ by 2 eV. An insulator that is grown on a sheet may meet it quite differently, and its screening of the sheet's gap isn't included.", "A stack has a gap if r²SCAN gives it over 0.3 eV at its one k-point. The others are averaged in, and the mean is unsound if they are the majority.", "By our own rule, a cell is partly crystallised if its cations' strongest Bragg peak is over half a perfect crystal's. Glassy ones have 0.15 to 0.4 of it, and some lie between.", "The hybrid's gaps of these glasses can miss those of real films by about 2 eV either way. Silica's is 9.9 eV against a measured 8.9 (Afanas'ev and Stesmans, 2000).", "The quick quench leaves defects in some films, such as molecules of water, or silicon with under four anions."], "this_stack": {"electron_barrier_ev": 0.124, "hole_barrier_ev": 3.04, "r2scan_gap_at_one_k_point_ev": 1.342}, "mean_of_all_stacks": {"electron_barrier_ev": 0.251, "hole_barrier_ev": 2.912, "percent_with_a_gap": 100.0}, "partly_crystallised": false, "strongest_bragg_peak_of_the_cations": 0.296, "closest_pair_across_without_hydrogen": {"atoms": "Se–O", "angstrom": 3.06}, "hydrogens_on_no_anion": 0, "oxygens_with_two_or_more_hydrogens": 1, "quench_ps": 13.8, "structure_from_learned_potential": {"lattice_angstrom": [[11.424, 0.0, 0.0], [-5.712, 9.894, 0.0], [0.0, 0.0, 21.644]], "sites_fractional": [["W", 0.1791, 0.6634, 0.0702], ["Se", 0.8468, 0.3314, 0.9934], ["Se", 0.8452, 0.3302, 0.1464], ["W", 0.3449, 0.9963, 0.0696], ["Se", 0.0128, 0.6634, 0.9929], ["Se", 0.012, 0.6641, 0.1465], ["W", 0.1793, 0.163, 0.0696], ["Se", 0.8444, 0.8296, 0.9928], ["Se", 0.8461, 0.8305, 0.1452], ["W", 0.3443, 0.495, 0.0708], ["Se", 0.0124, 0.1647, 0.9935], ["Se", 0.0109, 0.1622, 0.1455], ["W", 0.5113, 0.8286, 0.0701], ["Se", 0.1796, 0.497, 0.9933], ["Se", 0.1782, 0.4968, 0.1474], ["W", 0.5125, 0.3299, 0.0698], ["Se", 0.1791, 0.997, 0.9923], ["Se", 0.1784, 0.9961, 0.1465], ["W", 0.6784, 0.6619, 0.0699], ["Se", 0.3458, 0.3302, 0.9931], ["Se", 0.3457, 0.3287, 0.1475], ["W", 0.8448, 0.9965, 0.0692], ["Se", 0.5107, 0.6604, 0.9944], ["Se", 0.5118, 0.6619, 0.1466], ["W", 0.6792, 0.1639, 0.0694], ["Se", 0.3457, 0.8293, 0.993], ["Se", 0.3457, 0.8303, 0.1469], ["W", 0.8457, 0.497, 0.0697], ["Se", 0.5121, 0.1631, 0.9928], ["Se", 0.5122, 0.163, 0.1461], ["W", 0.0128, 0.8306, 0.0691], ["Se", 0.679, 0.4962, 0.9926], ["Se", 0.6794, 0.4963, 0.1466], ["W", 0.0125, 0.3312, 0.0702], ["Se", 0.6774, 0.9954, 0.9928], ["Se", 0.6784, 0.9966, 0.1461], ["O", 0.7892, 0.6674, 0.6336], ["Y", 0.3467, 0.3154, 0.3266], ["Y", 0.7738, 0.0343, 0.7146], ["O", 0.1468, 0.26, 0.2802], ["O", 0.2027, 0.6529, 0.304], ["Ti", 0.2649, 0.879, 0.783], ["Ti", 0.9319, 0.6604, 0.8171], ["Ti", 0.3975, 0.4605, 0.7599], ["O", 0.5351, 0.0639, 0.2907], ["Ti", 0.862, 0.5559, 0.6715], ["O", 0.1267, 0.3935, 0.3813], ["O", 0.415, 0.1476, 0.6977], ["Ti", 0.5489, 0.8631, 0.4333], ["O", 0.3025, 0.8811, 0.7015], ["O", 0.3155, 0.1079, 0.3106], ["O", 0.2309, 0.5328, 0.7099], ["Y", 0.8881, 0.9976, 0.4499], ["O", 0.3396, 0.9505, 0.5919], ["O", 0.0035, 0.095, 0.7357], ["O", 0.8914, 0.0337, 0.5595], ["O", 0.0162, 0.1079, 0.8527], ["O", 0.0407, 0.6681, 0.6669], ["Ti", 0.3772, 0.7079, 0.3088], ["O", 0.8102, 0.8687, 0.7682], ["O", 0.577, 0.1627, 0.5964], ["Y", 0.4429, 0.0501, 0.5092], ["O", 0.8651, 0.4998, 0.8551], ["O", 0.2992, 0.9801, 0.4079], ["Ti", 0.6994, 0.4345, 0.3432], ["O", 0.5637, 0.4624, 0.2969], ["O", 0.5684, 0.7168, 0.5613], ["Ti", 0.2005, 0.1763, 0.4751], ["O", 0.575, 0.0703, 0.4206], ["Ti", 0.9867, 0.2239, 0.5711], ["O", 0.2223, 0.3028, 0.7703], ["Ti", 0.2951, 0.4921, 0.4146], ["O", 0.1203, 0.2708, 0.631], ["O", 0.5204, 0.2726, 0.3786], ["O", 0.8708, 0.5923, 0.3334], ["O", 0.6524, 0.5228, 0.4183], ["O", 0.3454, 0.5467, 0.8182], ["Ti", 0.9827, 0.2371, 0.3248], ["O", 0.7069, 0.339, 0.2766], ["O", 0.7948, 0.3648, 0.3921], ["O", 0.3769, 0.5527, 0.3364], ["Ti", 0.045, 0.2379, 0.7957], ["O", 0.6668, 0.9852, 0.8113], ["O", 0.1031, 0.7042, 0.7986], ["Ti", 0.4722, 0.031, 0.6575], ["O", 0.5257, 0.7779, 0.8738], ["O", 0.6898, 0.9632, 0.4928], ["O", 0.5447, 0.8141, 0.266], ["O", 0.5025, 0.4063, 0.7935], ["O", 0.9462, 0.8096, 0.8544], ["Ti", 0.5895, 0.0971, 0.8072], ["O", 0.8869, 0.4507, 0.7306], ["O", 0.1571, 0.1386, 0.39], ["O", 0.9687, 0.8807, 0.3882], ["O", 0.6338, 0.2783, 0.4917], ["O", 0.7759, 0.8775, 0.6477], ["O", 0.0151, 0.5594, 0.4675], ["O", 0.3733, 0.2026, 0.5004], ["O", 0.7315, 0.2112, 0.8685], ["Ti", 0.859, 0.3654, 0.8025], ["Y", 0.9408, 0.8594, 0.5757], ["Ti", 0.6372, 0.6401, 0.4758], ["O", 0.5793, 0.9393, 0.6227], ["O", 0.5688, 0.484, 0.5255], ["O", 0.7976, 0.7826, 0.4935], ["O", 0.1503, 0.9766, 0.7757], ["Ti", 0.4538, 0.0903, 0.3564], ["Ti", 0.5417, 0.316, 0.7295], ["O", 0.4307, 0.8427, 0.5011], ["Ti", 0.6806, 0.9007, 0.5768], ["O", 0.0637, 0.755, 0.5567], ["O", 0.8371, 0.2444, 0.5153], ["O", 0.4216, 0.8229, 0.3729], ["Ti", 0.7161, 0.899, 0.297], ["O", 0.1122, 0.9474, 0.6414], ["O", 0.3333, 0.7657, 0.805], ["Ti", 0.7456, 0.7383, 0.7089], ["O", 0.0855, 0.8655, 0.2944], ["Ti", 0.0373, 0.5775, 0.5457], ["O", 0.8737, 0.1717, 0.4008], ["Ti", 0.2179, 0.5828, 0.7897], ["Ti", 0.9899, 0.9613, 0.8054], ["Ti", 0.5345, 0.3512, 0.4664], ["O", 0.5642, 0.6277, 0.7137], ["Y", 0.2063, 0.1504, 0.6956], ["Ti", 0.755, 0.2171, 0.4374], ["Ti", 0.9151, 0.7715, 0.3219], ["O", 0.0511, 0.4206, 0.5768], ["O", 0.857, 0.4727, 0.5885], ["O", 0.061, 0.4209, 0.82], ["Y", 0.0283, 0.5256, 0.365], ["O", 0.0928, 0.2427, 0.5006], ["O", 0.7014, 0.8925, 0.3808], ["O", 0.8611, 0.0722, 0.2859], ["O", 0.233, 0.6608, 0.589], ["O", 0.8333, 0.2035, 0.6304], ["O", 0.5079, 0.6771, 0.4454], ["O", 0.3482, 0.5134, 0.5893], ["O", 0.8771, 0.2171, 0.771], ["O", 0.654, 0.4156, 0.6695], ["O", 0.3559, 0.3735, 0.4286], ["O", 0.5898, 0.062, 0.7216], ["O", 0.4125, 0.0199, 0.8252], ["O", 0.6523, 0.2799, 0.78], ["Ti", 0.7595, 0.28, 0.5831], ["Y", 0.5423, 0.5212, 0.6217], ["Ti", 0.1666, 0.9868, 0.3611], ["O", 0.087, 0.0103, 0.4998], ["O", 0.8339, 0.6498, 0.7458], ["Ti", 0.1963, 0.4689, 0.6299], ["O", 0.258, 0.5694, 0.4791], ["O", 0.9439, 0.3533, 0.2954], ["O", 0.778, 0.7804, 0.2838], ["O", 0.3962, 0.3644, 0.6844], ["Ti", 0.1735, 0.8292, 0.6295], ["Ti", 0.3716, 0.6748, 0.5389], ["H", 0.1207, 0.2183, 0.2397], ["H", 0.5931, 0.1491, 0.2693], ["H", 0.7906, 0.3331, 0.2782], ["H", 0.5884, 0.5556, 0.2898], ["H", 0.7704, 0.1571, 0.8814], ["H", 0.4493, 0.7796, 0.8525], ["H", 0.5075, 0.6887, 0.8621], ["H", 0.6264, 0.8979, 0.8348]]}, "structure_after_r2scan": {"lattice_angstrom": [[11.424, 0.0, 0.0], [-5.712, 9.894, 0.0], [0.0, 0.0, 21.644]], "sites_fractional": [["W", 0.213, 0.6572, 0.071], ["Se", 0.8819, 0.3249, 0.9941], ["Se", 0.8798, 0.3245, 0.1483], ["W", 0.3788, 0.9901, 0.0711], ["Se", 0.0468, 0.6574, 0.9934], ["Se", 0.0464, 0.6577, 0.1482], ["W", 0.2143, 0.1567, 0.0716], ["Se", 0.8796, 0.8239, 0.9939], ["Se", 0.8822, 0.8241, 0.1476], ["W", 0.3792, 0.4901, 0.072], ["Se", 0.0475, 0.1581, 0.995], ["Se", 0.0457, 0.156, 0.1473], ["W", 0.5457, 0.8233, 0.0712], ["Se", 0.214, 0.4907, 0.994], ["Se", 0.2133, 0.4921, 0.1494], ["W", 0.5477, 0.3258, 0.0718], ["Se", 0.2139, 0.9915, 0.9932], ["Se", 0.2134, 0.9899, 0.1489], ["W", 0.7141, 0.6566, 0.0714], ["Se", 0.3803, 0.3243, 0.9947], ["Se", 0.3799, 0.3238, 0.1496], ["W", 0.8793, 0.9898, 0.071], ["Se", 0.5465, 0.6555, 0.9952], ["Se", 0.5472, 0.657, 0.1485], ["W", 0.7145, 0.1578, 0.0709], ["Se", 0.3796, 0.824, 0.9939], ["Se", 0.3788, 0.8233, 0.1483], ["W", 0.8798, 0.4909, 0.0708], ["Se", 0.5464, 0.1581, 0.9945], ["Se", 0.5473, 0.1576, 0.1474], ["W", 0.048, 0.8249, 0.0705], ["Se", 0.7129, 0.4904, 0.9936], ["Se", 0.7153, 0.4918, 0.1489], ["W", 0.0476, 0.3256, 0.0717], ["Se", 0.7128, 0.9898, 0.9937], ["Se", 0.7128, 0.9898, 0.1479], ["O", 0.7743, 0.6689, 0.6333], ["Y", 0.3658, 0.3475, 0.3168], ["Y", 0.77, 0.0392, 0.7155], ["O", 0.1532, 0.2752, 0.283], ["O", 0.1938, 0.6525, 0.3002], ["Ti", 0.2567, 0.8798, 0.7831], ["Ti", 0.9205, 0.6577, 0.814], ["Ti", 0.3923, 0.4626, 0.7609], ["O", 0.4804, 0.0299, 0.2902], ["Ti", 0.8478, 0.557, 0.6722], ["O", 0.1242, 0.4043, 0.3858], ["O", 0.4059, 0.1476, 0.6971], ["Ti", 0.5395, 0.863, 0.4308], ["O", 0.2918, 0.8806, 0.7005], ["O", 0.3016, 0.1279, 0.3126], ["O", 0.1937, 0.5346, 0.712], ["Y", 0.88, 0.9952, 0.4464], ["O", 0.3262, 0.953, 0.5905], ["O", 0.9956, 0.0974, 0.7367], ["O", 0.8805, 0.0383, 0.5581], ["O", 0.0061, 0.1096, 0.8528], ["O", 0.0252, 0.6725, 0.6664], ["Ti", 0.3687, 0.7108, 0.3058], ["O", 0.8017, 0.872, 0.7667], ["O", 0.565, 0.1628, 0.5961], ["Y", 0.4348, 0.0513, 0.5086], ["O", 0.8583, 0.5034, 0.8566], ["O", 0.2808, 0.9842, 0.4031], ["Ti", 0.6986, 0.4354, 0.343], ["O", 0.582, 0.4848, 0.2936], ["O", 0.5591, 0.7182, 0.5585], ["Ti", 0.1854, 0.1749, 0.4727], ["O", 0.5614, 0.071, 0.417], ["Ti", 0.9766, 0.2277, 0.5705], ["O", 0.2144, 0.3056, 0.7708], ["Ti", 0.2948, 0.4975, 0.4139], ["O", 0.1068, 0.2759, 0.6335], ["O", 0.515, 0.2827, 0.3756], ["O", 0.8685, 0.5933, 0.3301], ["O", 0.6487, 0.5229, 0.4199], ["O", 0.3364, 0.5514, 0.8145], ["Ti", 0.9854, 0.238, 0.3286], ["O", 0.6924, 0.3246, 0.2804], ["O", 0.7912, 0.3692, 0.3948], ["O", 0.3704, 0.5552, 0.333], ["Ti", 0.0383, 0.2421, 0.7971], ["O", 0.661, 0.989, 0.8111], ["O", 0.094, 0.7051, 0.7963], ["Ti", 0.4592, 0.0279, 0.6575], ["O", 0.5226, 0.7797, 0.8741], ["O", 0.6798, 0.9681, 0.4909], ["O", 0.5409, 0.8218, 0.2669], ["O", 0.4967, 0.4072, 0.7942], ["O", 0.9345, 0.8065, 0.8506], ["Ti", 0.5805, 0.098, 0.8059], ["O", 0.8774, 0.4619, 0.7353], ["O", 0.1082, 0.1271, 0.3924], ["O", 0.9538, 0.8686, 0.3865], ["O", 0.6185, 0.2767, 0.4903], ["O", 0.7619, 0.8812, 0.6464], ["O", 0.0191, 0.5671, 0.4672], ["O", 0.3592, 0.1987, 0.4955], ["O", 0.7226, 0.2144, 0.8676], ["Ti", 0.8493, 0.3666, 0.8054], ["Y", 0.9286, 0.864, 0.5765], ["Ti", 0.6294, 0.6404, 0.4751], ["O", 0.5551, 0.9319, 0.6175], ["O", 0.5447, 0.4804, 0.5239], ["O", 0.7885, 0.7857, 0.4939], ["O", 0.1418, 0.9808, 0.7753], ["Ti", 0.435, 0.0962, 0.3549], ["Ti", 0.531, 0.3157, 0.7292], ["O", 0.421, 0.8411, 0.4994], ["Ti", 0.6681, 0.9033, 0.5744], ["O", 0.0488, 0.758, 0.5565], ["O", 0.8252, 0.2471, 0.5156], ["O", 0.3996, 0.8055, 0.376], ["Ti", 0.7129, 0.9028, 0.2951], ["O", 0.1015, 0.9511, 0.6417], ["O", 0.3239, 0.7695, 0.8074], ["Ti", 0.7326, 0.741, 0.7081], ["O", 0.077, 0.8817, 0.2895], ["Ti", 0.0256, 0.5815, 0.5459], ["O", 0.8678, 0.1751, 0.4032], ["Ti", 0.2019, 0.5849, 0.7925], ["Ti", 0.9813, 0.9636, 0.8051], ["Ti", 0.5217, 0.3512, 0.4641], ["O", 0.5516, 0.6274, 0.714], ["Y", 0.1966, 0.1518, 0.6967], ["Ti", 0.7446, 0.215, 0.4371], ["Ti", 0.9082, 0.7714, 0.3173], ["O", 0.0387, 0.4228, 0.5762], ["O", 0.8446, 0.4743, 0.5888], ["O", 0.0505, 0.421, 0.8246], ["Y", 0.0235, 0.5274, 0.3636], ["O", 0.0922, 0.2505, 0.5042], ["O", 0.6943, 0.9009, 0.3785], ["O", 0.8675, 0.0739, 0.2896], ["O", 0.2142, 0.6658, 0.5891], ["O", 0.8206, 0.2036, 0.6305], ["O", 0.5121, 0.6813, 0.4377], ["O", 0.3413, 0.5305, 0.6024], ["O", 0.8739, 0.2258, 0.7685], ["O", 0.6433, 0.4149, 0.6687], ["O", 0.3448, 0.3688, 0.4207], ["O", 0.5815, 0.0605, 0.7194], ["O", 0.4048, 0.0248, 0.8237], ["O", 0.6445, 0.2787, 0.7778], ["Ti", 0.7471, 0.2807, 0.5836], ["Y", 0.5318, 0.5218, 0.6214], ["Ti", 0.1496, 0.9977, 0.357], ["O", 0.0732, 0.0111, 0.5008], ["O", 0.8162, 0.6495, 0.7449], ["Ti", 0.1766, 0.4701, 0.6335], ["O", 0.2699, 0.5645, 0.4863], ["O", 0.9395, 0.3494, 0.2996], ["O", 0.7653, 0.7763, 0.2828], ["O", 0.3884, 0.3643, 0.6856], ["Ti", 0.1611, 0.8314, 0.6282], ["Ti", 0.3625, 0.6817, 0.5452], ["H", 0.1251, 0.2285, 0.2435], ["H", 0.5274, 0.0878, 0.255], ["H", 0.7712, 0.3108, 0.2804], ["H", 0.6209, 0.579, 0.2812], ["H", 0.76, 0.162, 0.8848], ["H", 0.4432, 0.7731, 0.8523], ["H", 0.5124, 0.692, 0.8662], ["H", 0.6211, 0.902, 0.8353]]}, "definitions": "The barrier for holes is the channel's valence edge less the insulator's, and that for electrons is the insulator's conduction edge less the channel's. By our own rule, the glass's valence edge passes over one filled level for every 20 anions, which in oxides usually puts it 0.2 to 0.7 eV under the highest, and with nitrogen can put it further. Its conduction edge passes over up to as many empty levels that are spread over fewer than ten atoms.", "run_times": ["r²SCAN and HSE06 on the channel in our DFT code, 2 runs (3 to 12 atoms): 24 to 45 s each on 16 vCPUs (AMD EPYC, Intel Xeon).", "melt, quench and vibrations of the glass with PET-MAD, 6 runs (116 atoms): 1,840 to 1,941 s each on 4 vCPUs (AMD EPYC).", "r²SCAN relaxation of the glass in our DFT code, 6 runs (116 atoms): 172 to 366 s each on 16 vCPUs (AMD EPYC).", "levels of the glass in our DFT code, once with HSE06 and twice with dielectric-dependent PBE0, 6 runs (116 atoms): 298 to 775 s each on 16 vCPUs (AMD EPYC, Intel Xeon).", "melt and quench of the film with PET-MAD, 16 runs (128 atoms): 1,199 to 2,497 s each on 4 vCPUs (AMD EPYC, Intel Xeon).", "relaxation of the sheet on the film with PET-MAD and D3, 16 runs (164 atoms): 363 to 885 s each on 4 vCPUs (AMD EPYC, Intel Xeon).", "r²SCAN+rVV10 relaxation of the stack in our DFT code, 16 runs (164 atoms): 93 to 292 s each on 16 vCPUs (AMD EPYC, Intel Xeon)."]}